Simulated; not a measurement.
{"formula": "La3Cu2AmO8", "space_group": "P4mm", "property": "relaxed structure and formation energy", "method": {"name": "r²SCAN", "program": "dft", "known_error": "On compounds of Pa to Cm in our tests, with or without rVV10, it missed over 50 measured formation enthalpies by 0.07 to 0.08 eV per atom and 147 volumes by 2.2% on average."}, "notes": ["DFT took every step of the relaxation. No distortion of lower symmetry was looked for, except any that an order of spins or orbitals brings, so the crystal may be unstable against one.", "The values with spin–orbit coupling rest on a further run, with no atom moved and the spins started along c. All the others leave it out. With Pa to Cm we haven't tested the coupling's effect on the formation energy against measurement, and it can differ much between functionals and between programs.", "The hull is built from a list of measured and predicted phases of these elements, in the same method. Most of those were relaxed by a learned potential and then loosely by DFT, which in a few left the potential's cell as it was.", "In our tests the cohesive energies of 22 transition metals missed by 0.4 eV per atom on average, and a compound carries its elements' errors in proportion.", "In our tests the cohesive energies of Th to Cm missed by up to 1 eV per atom.", "The density takes Am's mass number as 243.", "The states at the Fermi level are averaged over about 0.1 eV.", "A label such as La1 counts that element's sites, in the structure's order.", "Rough estimates, from structures that learned potentials relaxed, put some other structures of this formula higher, and DFT didn't calculate them.", "Nearly all the compounds of Am from which the hull is built are copies of like elements' compounds, so a missing competing phase is likelier than usual.", "r²SCAN binds monovalent Cu in oxides too weakly against divalent Cu and the metal, by about 0.1 eV for each Cu atom in our test against measurement. So it makes Cu₂O unstable against CuO and Cu, though the real one is stable.", "A partly filled 5f shell has several states in r²SCAN, and a calculation can end in one that is up to 0.1 eV per atom above the lowest, with another gap and another ranking of the magnetic orders. In our tests against measurement, r²SCAN bound trivalent americium too weakly, by about 0.8 eV for each Am atom, and tetravalent by 0.4. So it can make americium divalent where it really isn't.", "The moments on americium are the spins alone, without the orbital moment. In trivalent americium, the usual kind, the orbital moment cancels the spin, so americium may really have no moment.", "Americium has no stable isotope, so this crystal is radioactive.", "r²SCAN puts the filled 5f levels of americium too high and the empty ones too low, which can close a gap, and then makes its magnetic order unreliable.", "Without a U, r²SCAN can turn an insulating oxide or halide with moments into a metal.", "r²SCAN can give a metal moments that are too large, or that the real one lacks, and can choose the wrong order."], "caution": "Some of these results are doubtful; see the notes after them.", "structure": {"cell": {"a": 3.972, "c": 12.38}, "sites": [["La", "1a", 0, 0, 0], ["La", "1a", 0, 0, 0.2959], ["La", "1b", 0.5, 0.5, 0.5037], ["Cu", "1a", 0, 0, 0.6603], ["Cu", "1b", 0.5, 0.5, 0.146], ["Am", "1b", 0.5, 0.5, 0.7931], ["O", "2c", 0.5, 0, 0.1452], ["O", "2c", 0.5, 0, 0.4013], ["O", "2c", 0.5, 0, 0.6606], ["O", "2c", 0.5, 0, 0.8912]], "relaxed_in": "r²SCAN", "before_relaxation": {"source": "a guess, made by putting other elements into another crystal's structure, with its cell estimated from like compounds, by learned potentials and a fit to DFT's volumes", "space_group": "P4mm", "cell": {"a": 3.962, "c": 12.436}, "sites": [["La", "1a", 0, 0, 0], ["La", "1a", 0, 0, 0.3019], ["La", "1b", 0.5, 0.5, 0.5071], ["Cu", "1a", 0, 0, 0.6602], ["Cu", "1b", 0.5, 0.5, 0.1514], ["Am", "1b", 0.5, 0.5, 0.8027], ["O", "2c", 0.5, 0, 0.1511], ["O", "2c", 0.5, 0, 0.4047], ["O", "2c", 0.5, 0, 0.6587], ["O", "2c", 0.5, 0, 0.8977]]}}, "values": {"formation_energy_eV_per_atom": -2.807, "energy_above_hull_meV_per_atom": 12, "cohesive_energy_eV_per_atom": 5.99, "band_gap_eV": 0.0, "states_at_fermi_level_per_eV_per_atom": 0.3, "unenhanced_sommerfeld_coefficient_mJ_per_K2_per_mol_of_atoms": 0.7, "density_g_per_cm3": 7.78, "volume_Å3_per_atom": 13.95, "magnetic_order": "ferromagnetic", "kind_of_order_is_decided_in_this_method": false, "net_moment_μB_per_formula_unit": 5.43, "formation_energy_with_spin_orbit_eV_per_atom": -2.828, "band_gap_with_spin_orbit_eV": 0.0, "states_at_fermi_level_with_spin_orbit_per_eV_per_atom": 0.22, "dimensions_of_bonding": 3, "is_polar": true, "nearest_neighbours_Å": {"Cu–O": 1.99, "Am–O": 2.33, "La–O": 2.36}, "neighbours": {"La1": "8 O (4 at 2.40 and 4 at 2.68 Å) [LaO₈ cube]", "La2 and La3": "8 O (4 at 2.36 to 2.38 and 4 at 2.73 to 2.78 Å) [LaO₈ cube]", "Cu1 and Cu2": "4 O at 1.99 Å [CuO₄ square]", "Am": "8 O (4 at 2.33 and 4 at 2.58 Å) [AmO₈ cube]", "O1": "2 Cu at 1.99 Å (179° apart) and 4 La (2 at 2.68 and 2 at 2.73 Å)", "O2": "4 La (2 at 2.36 and 2 at 2.38 Å)", "O3": "2 Cu at 1.99 Å (180° apart), 2 Am at 2.58 Å and 2 La at 2.78 Å", "O4": "2 Am at 2.33 Å and 2 La at 2.40 Å"}, "shortest_distances_of_other_pairs_Å": {"Cu–Am": 3.25, "La–Cu": 3.34, "La–Am": 3.58, "La–La": 3.66, "Cu–Cu": 3.97, "Am–Am": 3.97}, "lowest_mixture_of_other_formulas": [{"formula": "La2CuO4", "space_group": "I4/mmm", "share_of_atoms": 0.75, "formation_energy_eV_per_atom": -2.874, "structure_is_from": "the Materials Project"}, {"formula": "AmO2", "space_group": "Fm-3m", "share_of_atoms": 0.214, "formation_energy_eV_per_atom": -3.092}, {"formula": "Cu", "share_of_atoms": 0.036}], "energy_above_that_mixture_meV_per_atom": 12}, "notes_on_the_results": {"notes": ["Through its 8 O, La1 shares a face with 1 La, edges with 4 La, 4 Cu and 4 Am, and corners with 4 La. Through its 8 O, La2 shares a face with 1 La, edges with 8 La and 4 Cu, and corners with 4 La. Through its 8 O, La3 shares a face with 1 Am, edges with 8 La and 4 Cu, and corners with 4 Am. Through its 4 O, Cu1 shares edges with 4 La and 4 Am, and corners with 4 Cu (Cu–O–Cu 180°). Through its 4 O, Cu2 shares edges with 8 La, and corners with 4 Cu (Cu–O–Cu 179°). Through its 8 O, Am shares a face with 1 La, edges with 4 La, 4 Cu and 4 Am, and corners with 4 La.", "The formation energy is relative to double hcp La, fcc Cu, distorted double hcp Am (antiferromagnetic in r²SCAN, unlike the real metal) and O₂ molecules.", "The relaxed crystal is itself among the listed phases, one built by analogy with a form of La₃NdCu₂O₈.", "The magnetic order is undecided, since the lowest states are too close to rank with confidence."]}, "run_times": {"relaxation_and_ground_state": ["r²SCAN single point, 16 runs (spin-polarised): from 80 s (14 atoms, 100 k-points, light settings) to 4.2 min (28 atoms, 50 k-points, light settings) on 4 vCPUs (Intel Xeon), summing to 35 min.", "r²SCAN single point, 8 runs (spin-polarised): from 53 s (28 atoms, 64 k-points, light settings) to 10 min (28 atoms, 256 k-points) on 16 vCPUs (Intel Xeon), summing to 21 min.", "r²SCAN relaxation, 3 runs (spin-polarised): from 4.3 min (14 atoms, 196 k-points, 8 steps) to 13 min (28 atoms, 100 k-points, 7 steps) on 16 vCPUs (Intel Xeon), summing to 23 min.", "r²SCAN relaxation (28 atoms, 120 k-points, spin-polarised, 9 steps): 38 min on 32 vCPUs (Intel Xeon).", "r²SCAN relaxation, with its SCF unconverged (28 atoms, 120 k-points, spin-polarised, 4 steps): 18 min on 16 vCPUs (Intel Xeon).", "r²SCAN single point with band energies (14 atoms, 512 k-points, bands at 126 k-points, spin-polarised): 2.2 min on 16 vCPUs (Intel Xeon).", "r²SCAN single point with density of states (14 atoms, 150 k-points, 1,200-point k-mesh for the density of states, spin-polarised): 78 s on 16 vCPUs (Intel Xeon).", "r²SCAN+SOC single point with density of states (14 atoms, 150 k-points, 1,200-point k-mesh for the density of states): 7.5 min on 16 vCPUs (Intel Xeon).", "Together these used 42 vCPU-hours."]}}